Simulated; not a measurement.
{"formula": "Cu6Fe2SnS8", "space_group": "P-4m2", "property": "Bader charges", "method": {"name": "r²SCAN, with Bader's analysis of the density", "program": "our DFT code", "known_error": "In our tests on over 100 crystals, our DFT code's and VASP's mean charges of an element differed by 0.01 e in the median, and by about 0.3 e at most, in perchlorates, where our DFT code's match a calculation with all the electrons."}, "notes": ["Sites are numbered by element in the order of the structure's list, and are given only where an element's atoms differ by 0.05 e or more.", "A Bader charge is not an oxidation state: in a salt it's usually smaller, and in an alloy it also counts how the atoms share the space.", "Our own script averages the atoms' charges, and gives any maximum of the density on a bond between two like atoms of a non-metal or metalloid to those atoms.", "The values leave out spin–orbit coupling.", "The remaining notes are on the crystal's structure and ground state.", "r²SCAN can choose the wrong magnetic order, or give one to a crystal that really has none."], "caution": "The crystal's structure or ground state is in some doubt; see the notes after the results.", "values": {"mean_charges_e": {"Cu": 0.56, "Fe": 0.99, "Sn": 1.54, "S": -0.86}, "charges_of_unlike_sites_e": {"Fe1": 0.94, "Fe2": 1.04}, "mean_basin_volumes_Å3": {"Cu": 13.4, "Fe": 11.1, "Sn": 18.1, "S": 23.0}}, "structure": {"cell": {"a": 7.555, "c": 5.341}, "sites": [["Cu", "2g", 0, 0.5, 0.5035], ["Cu", "4h", 0.2515, 0.2515, 0], ["Fe", "1a", 0, 0, 0], ["Fe", "1d", 0, 0, 0.5], ["Sn", "1c", 0.5, 0.5, 0.5], ["S", "4j", 0.2427, 0, 0.251], ["S", "4k", 0.2358, 0.5, 0.242]], "relaxed_in": "r²SCAN", "starting_structure": "a measured one from the Crystallography Open Database"}, "ground_state": {"method": "r²SCAN", "program": "our DFT code", "energy_above_hull_meV_per_atom": 9, "magnetic_order": "ferrimagnetic"}, "notes_on_the_results": {"notes": ["The remaining notes are on the crystal's structure and ground state.", "Calculated moments can open a gap as narrow as this crystal's in one that is really a metal, as r²SCAN's do in TaSe₂, though a real gap may also be wider."]}, "run_times": {"this_property": ["Our DFT code, r²SCAN single point with Bader charges (17 atoms, 128 k-points, spin-polarised): 96 s on 4 vCPUs (AMD EPYC)."]}}